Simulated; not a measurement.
{"material": "amorphous Al₂O₃", "defect": "interstitial O", "method": "These results are calculated by density functional theory, in the hybrid HSE06 unless a key names another functional. The film is modelled by 6 periodic cells, with no surface, which were chosen from 8 for a low energy and a wide gap. First the learned potential PET-MAD-S 1.6 quenched them from the melt at about 60 K/ps, with springs to keep hot anions from pairing. r²SCAN then aged each by keeping whichever of over 100 local disturbances lowered it, and r²SCAN+rVV10 relaxed it to zero stress. Plain r²SCAN then relaxed its atoms once more. Each site is a random hollow of a cell. The film only relaxes about the defect, and isn't melted or annealed with it. The search can move the defect by a bond or more, and to another place at each charge. Our plane-wave PAW DFT code relaxed each charge at fixed volume and spin, first in r²SCAN (500 eV) from distorted starts and from the neighbouring charges' structures, and then in HSE06 (450 eV) from the best of those, at the k-point (¼, ¼, ¼), with Γ too for the band edges. Spin–orbit coupling and zero-point motion are left out. Charged cells have Kumagai and Oba's correction, and vertical levels that of Gake et al., both in our own code, with the film's dielectric constants from perturbation theory in r²SCAN, at Γ in one to three of its cells.", "known_error": "In our tests, mostly on vacancies, H and main-group guests in oxides and nitrides, a site's thermodynamic level in HSE06 moved by 0.05 eV in VASP at the same structures (root mean square), by 0.2 in a cell four times as large, and by 0.2 with 60% more starts, which moved a mean of six sites by 0.1. Most hardly moved, and a few by 1 eV or more. Those starts moved HSE06's vertical levels by 0.4 eV, and formation energies in both HSE06 and r²SCAN by 0.2, apart from two sites in Si₃N₄. Where we compared them, HSE06's gaps of such cells lay from about 1.5 eV under measured ones (SiO₂ and AlN) to about 1 over (Nb₂O₅), so whether a level near an edge is in a real film's gap isn't settled.", "check_against_measurements": "In HSE06, eleven vertical levels in amorphous oxides were 0.9 eV from measured absorption, photoemission and detrapping energies (root mean square), which misses our bar of 0.6, though an absorption also has the attraction that these leave out. The error in a change was 1.2 eV, against 2.1 for predicting none. HSE06's thermodynamic levels in two silicate glasses failed against redox potentials in melts: under 80% of pairs were in order, and changes were worse than predicting none. A melt compensates each charge and these cells don't, and the errors follow the defect's charge, by about 1 eV for each unit.", "definitions": "A level is the Fermi level at which two relaxed charges are equal in energy, whatever barrier lies between them. A vertical level keeps the atoms of its first charge, and has no attraction between electron and hole. Each method's edges are its own highest filled and lowest empty levels of the same cell with nothing added. They can be tail states, and they and the film's own traps can lie on the miscoordinated atoms that a fast quench leaves. U is the level at which a charge gains an electron less that at which it loses one. It is given only at sites where every carrier is on or beside the defect, so its mean needn't be the difference of the mean levels. A carrier counts as spread if under about half of it lies in a sphere of 15 atoms' volume. So small a cell can't hold a shallow, hydrogen-like state. A state with no unpaired electron is spin-restricted. Each method has its own state of each charge, which is the lowest that it found, except that one with a spread carrier has to be 0.7 eV lower to count, and one with a carrier trapped elsewhere 0.5 eV. Charges that weren't tried can be lower, as the film itself can trap further carriers. A bond is any contact within 0.45 Å of the covalent radii's sum that no third atom bridges at over 80°. Formation energies have the Fermi level at the method's own valence edge, and exchange atoms with O₂ molecules. They leave out what the glass itself gained, where undoing the defect shows a gain. An atom's spin or share is that in its Voronoi cell.", "charges_tried": ["+1", "0", "−1", "−2"], "site": "4 of 6", "place_angstrom": [5.29, 4.62, 2.04], "the_host_cells_atoms_by_number_of_bonds_in_r2scan": {"Al": {"4": 21, "5": 19, "6": 4}, "O": {"2": 3, "3": 55, "4": 8}}, "structure_before_relaxing_made_from_the_r2scan_host": {"lattice_angstrom": [[10.424, -0.027, -0.093], [-0.027, 10.313, 0.183], [-0.093, 0.183, 10.787]], "positions_angstrom": {"Al1": [9.85, 7.89, 7.23], "Al2": [8.38, 10.27, 3.46], "Al3": [8.18, 6.14, 5.24], "Al4": [0.93, 5.05, 7.98], "Al5": [5.69, 5.9, 3.45], "Al6": [1.79, 2.8, 6.66], "Al7": [2.08, 7.62, 9.2], "Al8": [0.08, 8.21, 1.06], "Al9": [9.79, 3.28, 1.02], "Al10": [8.71, 2.98, 4.95], "Al11": [10.12, 2.55, 9.22], "Al12": [8.47, 6.77, 2.45], "Al13": [10.08, 0.54, 0.66], "Al14": [3.24, 4.98, 10.33], "Al15": [7.33, 9.26, 1.21], "Al16": [2.07, 2.69, 1.3], "Al17": [3.7, 8.1, 3.71], "Al18": [0.57, 10.31, 8.27], "Al19": [4.55, 8.71, 7.82], "Al20": [1.11, 3.77, 4.0], "Al21": [7.0, 4.53, 1.14], "Al22": [7.27, 2.22, 7.83], "Al23": [0.56, 6.94, 4.16], "Al24": [3.09, 0.66, 7.78], "Al25": [1.94, 8.87, 6.0], "Al26": [5.42, 0.74, 9.89], "Al27": [2.8, 9.81, 0.2], "Al28": [8.32, 0.25, 6.35], "Al29": [4.83, 7.76, 10.85], "Al30": [5.78, 5.76, 9.36], "Al31": [1.36, 9.85, 2.83], "Al32": [8.49, 5.01, 8.98], "Al33": [4.83, 2.98, 2.82], "Al34": [5.96, 4.3, 5.68], "Al35": [7.58, 2.14, 2.01], "Al36": [8.29, 9.9, 9.42], "Al37": [4.92, 10.07, 2.38], "Al38": [0.58, 5.84, 0.12], "Al39": [6.44, 8.54, 5.09], "Al40": [7.16, 7.53, 7.83], "Al41": [3.32, 6.19, 6.44], "Al42": [2.79, 5.4, 2.52], "Al43": [4.75, 3.17, 8.2], "Al44": [2.83, 1.24, 3.98], "O45": [5.56, 4.17, 3.92], "O46": [1.97, 10.01, 4.57], "O47": [4.52, 1.31, 3.33], "O48": [7.72, 4.46, 5.35], "O49": [6.88, 5.97, 2.14], "O50": [10.33, 3.52, 5.09], "O51": [4.58, 10.24, 8.76], "O52": [5.96, 8.41, 6.79], "O53": [3.22, 9.2, 2.4], "O54": [8.24, 1.85, 3.64], "O55": [3.39, 2.39, 7.51], "O56": [9.81, 0.73, 9.14], "O57": [4.82, 5.53, 5.99], "O58": [9.09, 9.28, 0.43], "O59": [5.7, 8.5, 1.32], "O60": [8.51, 8.28, 8.72], "O61": [3.24, 8.37, 10.4], "O62": [0.69, 3.5, 2.28], "O63": [7.19, 5.14, 10.3], "O64": [3.4, 7.29, 7.88], "O65": [0.7, 7.7, 10.39], "O66": [2.95, 3.34, 10.73], "O67": [8.33, 1.98, 6.3], "O68": [3.35, 9.64, 6.79], "O69": [8.52, 3.22, 8.68], "O70": [0.81, 8.07, 2.81], "O71": [9.85, 5.92, 7.98], "O72": [3.28, 3.71, 2.51], "O73": [7.43, 0.41, 7.87], "O74": [9.67, 6.57, 1.18], "O75": [8.33, 7.39, 6.39], "O76": [7.07, 5.76, 8.03], "O77": [0.75, 3.31, 8.11], "O78": [4.43, 4.73, 8.86], "O79": [4.77, 5.8, 0.14], "O80": [2.07, 4.93, 6.65], "O81": [6.86, 10.19, 10.44], "O82": [9.73, 9.74, 6.96], "O83": [2.08, 0.24, 9.22], "O84": [9.32, 6.28, 3.92], "O85": [8.41, 3.87, 1.92], "O86": [2.13, 5.55, 0.95], "O87": [8.74, 1.76, 0.73], "O88": [8.11, 8.49, 2.66], "O89": [1.13, 9.77, 0.95], "O90": [5.97, 3.09, 6.9], "O91": [7.7, 9.79, 5.05], "O92": [1.84, 5.76, 9.33], "O93": [1.09, 8.53, 7.98], "O94": [2.3, 2.68, 4.87], "O95": [6.9, 0.36, 2.12], "O96": [0.58, 2.12, 0.19], "O97": [2.08, 1.26, 2.37], "O98": [9.89, 4.59, 10.34], "O99": [0.5, 7.74, 5.73], "O100": [5.18, 9.02, 3.98], "O101": [2.96, 7.53, 5.2], "O102": [1.43, 1.04, 6.93], "O103": [5.89, 2.27, 9.2], "O104": [5.72, 7.63, 9.23], "O105": [1.58, 5.5, 3.81], "O106": [10.02, 0.15, 2.51], "O107": [4.37, 0.39, 0.47], "O108": [6.69, 6.85, 4.54], "O109": [6.06, 3.04, 1.57], "O110": [4.11, 6.49, 2.99], "O111": [5.29, 4.62, 2.04]}}, "gap_in_hse06_ev": 5.44, "gap_in_r2scan_ev": 4.34, "levels": [{"charges": "+1/0", "above_valence_edge_in_hse06_ev": 1.07, "below_conduction_edge_in_hse06_ev": 4.37, "above_valence_edge_in_r2scan_ev": 0.14}, {"charges": "0/−1", "above_valence_edge_in_hse06_ev": 1.72, "below_conduction_edge_in_hse06_ev": 3.72, "above_valence_edge_in_r2scan_ev": 0.65}, {"charges": "−1/−2", "above_valence_edge_in_hse06_ev": 1.97, "below_conduction_edge_in_hse06_ev": 3.46, "above_valence_edge_in_r2scan_ev": 1.25}], "vertical_levels": [{"from_charge": "+1", "to_charge": "0", "above_valence_edge_in_hse06_ev": 3.85, "below_conduction_edge_in_hse06_ev": 1.59}, {"from_charge": "−1", "to_charge": "−2", "above_valence_edge_in_hse06_ev": 3.78, "below_conduction_edge_in_hse06_ev": 1.65}], "u_by_charge_in_hse06_ev": {"0": 0.65, "−1": 0.26}, "states_in_hse06": [{"charge": "+1", "unpaired_electrons": 1, "carriers": "on or beside the defect", "lowest_of_the_charges_tried_at_fermi_levels": "below 1.07 eV", "formation_energy_in_hse06_ev": 0.39, "formation_energy_in_r2scan_ev": 1.2, "correction_included_in_hse06_ev": 0.21, "bonds_of_the_added_O": "O at 1.30, Al at 2.15 Å", "new_bonds_between_anions": ["O45–O111 at 1.30 Å"], "atoms_with_most_spin": [{"atom": "O111", "spin": 0.51}, {"atom": "O45", "spin": 0.45, "from_the_added_atom_angstrom": 1.3, "bonds": "O at 1.30, Al at 1.87 Å"}], "unpaired_electrons_tried_in_either_method": [1, 3], "starts": {"HSE06": 1, "r²SCAN": 24}, "largest_force_ev_per_angstrom": 0.024, "relaxed_positions_of_atoms_that_moved_over_0.15_angstrom": {"Al3": [8.13, 6.22, 5.1], "Al5": [5.75, 7.21, 2.87], "Al8": [0.01, 8.32, 0.71], "Al9": [9.56, 3.4, 1.08], "Al12": [8.58, 6.87, 2.41], "Al16": [1.82, 2.84, 1.35], "Al17": [3.21, 8.17, 3.53], "Al21": [6.72, 4.64, 1.26], "Al23": [0.69, 6.89, 4.25], "Al33": [4.33, 2.4, 1.54], "Al35": [7.4, 2.19, 2.04], "Al42": [2.93, 5.32, 2.56], "Al44": [2.88, 1.37, 3.84], "O45": [5.72, 3.57, 3.87], "O46": [2.2, 10.02, 4.47], "O47": [4.45, 1.27, 3.01], "O48": [7.69, 4.54, 5.21], "O49": [6.99, 6.3, 1.91], "O53": [3.25, 9.33, 2.11], "O62": [0.48, 3.54, 2.34], "O66": [3.12, 3.2, 10.96], "O70": [1.34, 8.05, 3.09], "O72": [3.22, 3.57, 2.53], "O74": [9.88, 6.75, 1.25], "O85": [8.16, 3.93, 2.01], "O86": [2.15, 5.32, 0.97], "O97": [1.95, 1.32, 2.3], "O98": [9.81, 4.71, 10.47], "O100": [5.1, 8.84, 3.81], "O107": [4.45, 0.61, 0.45], "O108": [6.7, 7.02, 4.4], "O109": [5.96, 2.95, 1.26], "O110": [4.02, 6.69, 2.79], "O111": [5.69, 4.67, 3.15]}}, {"charge": "0", "unpaired_electrons": 0, "carriers": "on or beside the defect", "lowest_of_the_charges_tried_at_fermi_levels": "above 1.07 eV and below 1.72 eV", "formation_energy_in_hse06_ev": 1.46, "formation_energy_in_r2scan_ev": 1.34, "bonds_of_the_added_O": "O at 1.43, Al at 1.98, Al at 2.08 Å", "O_atoms_that_moved_over_1.2_angstrom_and_may_have_moved_the_defect": 1, "new_bonds_between_anions": ["O79–O111 at 1.43 Å"], "unpaired_electrons_tried_in_either_method": [0, 2], "starts": {"HSE06": 3, "r²SCAN": 24}, "largest_force_ev_per_angstrom": 0.03, "relaxed_positions_of_atoms_that_moved_over_0.15_angstrom": {"Al21": [6.79, 4.5, 1.12], "Al29": [4.9, 8.04, 10.76], "O57": [4.81, 5.47, 6.15], "O66": [2.83, 3.24, 10.73], "O79": [4.77, 6.06, 0.02], "O109": [6.01, 2.91, 1.65], "O111": [4.87, 4.94, 0.9]}}, {"charge": "−1", "unpaired_electrons": 1, "carriers": "on or beside the defect", "lowest_of_the_charges_tried_at_fermi_levels": "above 1.72 eV and below 1.97 eV", "formation_energy_in_hse06_ev": 3.18, "formation_energy_in_r2scan_ev": 1.99, "correction_included_in_hse06_ev": 0.22, "bonds_of_the_added_O": "Al at 1.82, Al at 1.87, Al at 1.89 Å", "atoms_with_most_spin": [{"atom": "O45", "spin": 0.72, "from_the_added_atom_angstrom": 2.3, "bonds": "Al at 1.76, Al at 1.76 Å"}, {"atom": "O111", "spin": 0.23}], "unpaired_electrons_tried_in_either_method": [1], "starts": {"HSE06": 1, "r²SCAN": 25}, "largest_force_ev_per_angstrom": 0.016, "relaxed_positions_of_atoms_that_moved_over_0.15_angstrom": {"Al3": [8.04, 6.21, 5.04], "Al5": [5.73, 6.65, 2.72], "Al12": [8.66, 6.85, 2.36], "Al17": [3.47, 8.34, 3.73], "Al21": [6.8, 4.55, 1.31], "Al33": [4.8, 3.11, 2.7], "Al37": [4.88, 10.21, 2.4], "O45": [5.56, 3.27, 4.29], "O46": [2.12, 9.94, 4.52], "O47": [4.41, 1.36, 3.18], "O48": [7.63, 4.53, 5.21], "O49": [7.18, 6.28, 1.72], "O50": [10.22, 3.57, 4.95], "O53": [3.18, 9.35, 2.26], "O59": [5.71, 8.27, 1.45], "O63": [7.11, 4.94, 10.37], "O72": [3.12, 3.71, 2.64], "O74": [9.9, 6.6, 1.2], "O81": [6.82, 9.97, 10.43], "O85": [8.27, 3.84, 1.99], "O90": [6.04, 3.21, 7.02], "O97": [1.94, 1.34, 2.42], "O100": [5.04, 9.14, 3.98], "O108": [6.62, 7.01, 4.27], "O109": [6.01, 2.83, 1.42], "O110": [3.94, 6.82, 2.91], "O111": [5.51, 4.85, 2.66]}}, {"charge": "−2", "unpaired_electrons": 0, "lowest_of_the_charges_tried_at_fermi_levels": "above 1.97 eV", "formation_energy_in_hse06_ev": 5.15, "formation_energy_in_r2scan_ev": 3.24, "correction_included_in_hse06_ev": 0.95, "bonds_of_the_added_O": "Al at 1.83, Al at 1.92, Al at 1.95, Al at 2.12 Å", "other_minima": [{"uncorrected_energy_over_this_in_hse06_ev": 0.13, "unpaired_electrons": 0}], "unpaired_electrons_tried_in_either_method": [0], "starts": {"HSE06": 3, "r²SCAN": 11}, "largest_force_ev_per_angstrom": 0.022, "relaxed_positions_of_atoms_that_moved_over_0.15_angstrom": {"Al3": [8.0, 6.2, 5.04], "Al5": [5.66, 6.69, 2.71], "Al9": [9.62, 3.36, 1.04], "Al10": [8.63, 3.04, 4.83], "Al12": [8.63, 6.83, 2.39], "Al16": [1.95, 2.78, 1.38], "Al17": [3.43, 8.42, 3.77], "Al21": [6.68, 4.55, 1.33], "Al33": [4.79, 3.12, 2.88], "Al37": [4.86, 10.23, 2.38], "Al38": [0.7, 5.84, 0.21], "Al39": [6.32, 8.61, 5.03], "Al42": [3.09, 5.43, 2.59], "O45": [5.44, 3.1, 4.44], "O46": [2.15, 9.9, 4.51], "O47": [4.34, 1.33, 3.1], "O48": [7.61, 4.52, 5.18], "O49": [7.14, 6.22, 1.82], "O50": [10.23, 3.62, 4.86], "O53": [3.16, 9.38, 2.24], "O59": [5.73, 8.25, 1.41], "O62": [0.55, 3.62, 2.21], "O63": [7.07, 4.94, 10.39], "O72": [3.02, 3.62, 2.75], "O74": [9.88, 6.6, 1.23], "O76": [7.13, 5.78, 8.16], "O81": [6.82, 9.97, 10.41], "O85": [8.21, 3.85, 1.99], "O86": [2.28, 5.54, 1.02], "O90": [6.12, 3.29, 7.1], "O94": [2.19, 2.62, 4.97], "O97": [1.84, 1.34, 2.46], "O100": [5.04, 9.18, 3.97], "O108": [6.59, 7.02, 4.27], "O109": [5.96, 2.85, 1.53], "O110": [3.91, 6.95, 2.94], "O111": [5.14, 4.96, 2.45]}}]}